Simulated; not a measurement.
{"formula": "ZrNb2Co9", "space_group": "R-3m", "property": "Bader charges", "method": {"name": "r²SCAN, with Bader's analysis of the density", "program": "our DFT code", "known_error": "In our tests on over 100 crystals, our DFT code's and VASP's mean charges of an element differed by 0.01 e in the median, and by about 0.3 e at most, in perchlorates, where our DFT code's match a calculation with all the electrons."}, "notes": ["A Bader charge is not an oxidation state: in a salt it's usually smaller, and in an alloy it also counts how the atoms share the space.", "Our own script averages the atoms' charges, and gives any maximum of the density on a bond between two like atoms of a non-metal or metalloid to those atoms.", "Electrons between the atoms, as in an electride, count as an atom's unless the density has a maximum there.", "The remaining notes are on the crystal's structure and ground state.", "r²SCAN puts the magnetic metals Cr, Fe and Co too low in energy beside many of their compounds, so one that has been made can seem unstable, most of all where that element is among its competing phases.", "r²SCAN can give a metal moments that are too large, or that the real one lacks, and can choose the wrong order."], "structure": {"cell": {"a": 4.771, "c": 23.472}, "sites": [["Zr", "3a", 0, 0, 0], ["Nb", "6c", 0, 0, 0.1437], ["Co", "3b", 0, 0, 0.5], ["Co", "6c", 0, 0, 0.3338], ["Co", "18h", 0.1655, 0.8345, 0.2491]], "relaxed_in": "r²SCAN", "starting_structure": "a calculated one from the Alexandria database"}, "values": {"mean_charges_e": {"Zr": 1.64, "Nb": 0.95, "Co": -0.39}, "mean_basin_volumes_Å3": {"Zr": 13.6, "Nb": 14.4, "Co": 12.4}}, "ground_state": {"method": "r²SCAN", "program": "our DFT code", "energy_above_hull_meV_per_atom": 47, "magnetic_order": "ferromagnetic"}, "run_times": {"this_property": ["Our DFT code, r²SCAN single point with Bader charges (12 atoms, 784 k-points, spin-polarised): 51 s on 16 vCPUs (Intel Xeon)."]}}